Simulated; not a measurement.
{"formula": "SrYAuSe2S", "space_group": "Cmcm", "property": "band gap", "method": {"name": "HSE06, without phonons or spin–orbit coupling, but for the values that name the coupling", "program": "dft", "known_error": "In our tests on 150 semiconductors to which it gave 1 to 4 eV, HSE06 missed the measured gap by 0.3 eV on average, and was up to about 1 eV too narrow in ionic ones."}, "notes": ["The change that spin–orbit coupling makes to the gap is from HSE06 made self-consistent with it.", "In our tests on 16 gaps under 4 eV, HSE06 with the coupling was 0.2 eV narrower than measured on average, and it can be 1 eV narrower in an ionic crystal."], "values": {"band_gap_eV": 2.08, "gap_type": "direct", "valence_top_at": "Γ", "conduction_bottom_at": "Γ", "least_direct_gap_eV": 2.08, "band_gap_with_spin_orbit_eV": 2.03, "least_direct_gap_with_spin_orbit_eV": 2.03}, "structure": {"cell": {"a": 4.121, "b": 13.642, "c": 10.404}, "sites": [["Sr", "4c", 0, 0.2554, 0.25], ["Y", "4a", 0, 0, 0], ["Au", "4c", 0, 0.5279, 0.25], ["Se", "8f", 0, 0.3551, 0.5541], ["S", "4c", 0, 0.9169, 0.25]], "relaxed_in": "r²SCAN", "starting_structure": "a calculated one from the Open Quantum Materials Database"}, "ground_state": {"method": "r²SCAN", "program": "dft", "energy_above_hull_meV_per_atom": 73, "band_gap_eV": 1.59, "band_gap_with_spin_orbit_eV": 1.54, "magnetic_order": "none"}, "run_times": {"this_property": ["HSE06 single point, 2 runs (12 atoms): 20 s (12 k-points) and 29 s (48 k-points) on 16 vCPUs.", "HSE06+SOC single point (12 atoms, 12 k-points): 63 s on 16 vCPUs (AMD EPYC).", "Together these used 30 vCPU-minutes."]}}